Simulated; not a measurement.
{"formula": "Ca2Ni2GeSi", "space_group": "P4mm", "property": "optical response and colour of a metal", "method": {"name": "r²SCAN", "program": "dft", "known_error": "In our tests on 21 metals, its reflectance near 633 nm missed the measured one by 4 percentage points in the median, but by 19 to 28 in copper, TiN and AuAl₂, and in an earlier test by 38 in VN."}, "notes": ["The spectrum is that of independent particles, without local fields or spin–orbit coupling. The free electrons' damping isn't calculated, but taken as 0.1 eV. The transitions between bands are smeared by 0.1 eV, and their lifetimes, which would smooth peaks and dips, are left out.", "A reflectance is a flat surface's at normal incidence, and the colour is that of its mirror reflection in daylight. They and ε are means over polarisations. The film is free-standing and has that mean ε, and the sunlight is AM1.5G. The sphere is far smaller than the wavelength, and a value for a range is a mean over photon energy. The dip is the lowest clear local minimum from 390 to 750 nm, and its place is only rough.", "The lowest plasmon is taken as the first energy at which ε₁ rises through zero with an ε₂ under 2, or under 5 if that zero is sharp. The strongest peak of energy loss can lie far higher. Over 8 eV ε₁ often grazes zero, so the plasmon can be many eV wide, and another zero could have counted. Its energy hasn't been tested against measurement."], "structure": {"cell": {"a": 4.117, "c": 6.623}, "sites": [["Ca", "1a", 0, 0, 0], ["Ca", "1b", 0.5, 0.5, 0.3546], ["Ni", "2c", 0.5, 0, 0.6832], ["Ge", "1a", 0, 0, 0.4939], ["Si", "1b", 0.5, 0.5, 0.8486]], "relaxed_in": "r²SCAN", "starting_structure": "a calculated one from the Open Quantum Materials Database"}, "values": {"unscreened_plasma_energy_of_free_electrons_eV": 4.27, "least_unscreened_plasma_energy_over_polarisations_eV": 2.78, "polarisation_of_plasmon_and_onset": "across c", "lowest_plasmon_eV": 13.95, "interband_onset_eV": null, "reflectance_percent": {"450 nm": 37, "550 nm": 54, "633 nm": 47, "650 nm": 45}, "permittivity_at_633_nm": {"ε1": 1.4, "ε2": 15}, "dip_in_reflectance": {"wavelength_nm": 660, "reflectance_percent": 45}, "interband_ε2": {"0.5 eV": 55, "0.75 eV": 24, "1 eV": 7.9, "1.25 eV": 7.5, "1.5 eV": 13, "2 eV": 15, "3 eV": 6.8, "5 eV": 6.3}, "colour_CIELAB": {"L*": 77, "a*": -7, "b*": 14, "C*": 16}, "sunlight_absorbed_by_an_opaque_piece_percent": 46, "daylight_through_a_10_nm_film_percent": 35, "width_of_hyperbolic_range_eV": 0.0, "absorption_of_a_small_sphere_in_water_um2_per_um3": {"400 to 700 nm": 25, "700 to 1350 nm": 9.7}, "mean_interband_ε2_from_800_to_2500_nm": 17}, "ground_state": {"method": "r²SCAN", "program": "dft", "energy_above_hull_meV_per_atom": 68, "magnetic_order": "none"}, "notes_on_the_results": {"notes": ["The free electrons' plasma energy is 4.27 eV (4.8 across c and 2.8 along c). The plasmon is given for light polarised across c, where the crystal conducts best. That polarisation's ε₁ first rises through zero at 1.43 eV, but with an ε₂ of 8.8 that is too damped to count as a plasmon. The lowest zero that is sharp, or has little loss, is the plasmon at 13.95 eV. By axis, the lowest plasmons are: none under 8 eV (a zero at 1.43 eV is too damped) across c and 2.59 eV (a zero at 1.11 eV is too damped) along c.", "Up to 8 eV, the mean ε₂ of the transitions between bands has local peaks of 16 at 1.6 eV, 7.0 at 4.6 eV and 6.8 at 6.9 eV. For light polarised across c, the ε₂ of the transitions between bands is already over 1 at 0.3 eV, the lowest energy that is looked at, so no onset is given. A clear window, in which it stays under 1 just above the plasmon, is looked for only where the plasmon lies under 5 eV.", "Between 0.5 and 5 eV, a small sphere of it in water absorbs with its most prominent peak at 3.56 eV, where its cross-section for each volume is 50 μm² per μm³ and ε is −1.5 + 5.0i for the polarisation that absorbs most. By 5 eV that cross-section has risen further, to 62. The sphere's plasmon needs ε₁ near −3.5 and a small ε₂.", "From 4.64 eV to 6.33 eV, ε₁ is negative for one polarisation and positive for another, and that is the widest of several such stretches. But to count as hyperbolic it has to be larger in size than ε₂ in both, and no such range is 0.05 eV wide. Within that stretch it comes nearest at 4.88 eV, where ε is 1.3 + 5.7i across c and −2.1 + 8.9i along c."]}, "run_times": {"this_property": ["r²SCAN single point with independent-particle optics (6 atoms, 512 k-points, 93 bands, k·p interpolation between the k-points): 57 s on 4 vCPUs (AMD EPYC)."]}}